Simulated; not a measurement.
{"formula": "BN", "space_group": "P6_3/mmc", "property": "a dopant's or impurity's charge states, levels and formation energy", "of": {"defect": "Ti on B's site"}, "series": ["Guests on B's site in BN (P6_3/mmc)", "Ti on B's site in different crystals"], "results": {"r²SCAN+rVV10": {"method": {"name": "r²SCAN+rVV10 supercell at one k-point, searched from several starting structures in PBEsol, corrected for its size, and set against HSE06's band edges, with the energies of the states that are stable or nearly so from a larger supercell of 200 atoms", "program": "VASP 6.6.1 for the supercells and the alignment of the band edges, and our DFT code for the host's permittivities, gap in HSE06 and competing phases, with our own scripts for the search, the relaxations and the size correction", "known_error": "As it's run here, against 45 measured levels of 3d metals on a site (19 in Si or Ge), this method was 0.21 eV off on average, or 17% of the gap (101% at worst), and mostly too high, where guessing mid-gap is 24% off. Any that it didn't find in the gap (8) count as at its edge. That missed our pass mark, since it often mistook the change from one guest to another. As it's run here, 30 levels of 3d metals were 0.19 eV from measured ones on average, or 22% of their mean depth, and mostly too high. Any that it didn't find in the gap (1) count as at its edge. The tests of the method as it's run here weren't blind: the calculation, and our rules for which values count, were refined after results on those cases had been seen, though nothing was fitted to them. With earlier builds and no larger supercell, a blind test passed our mark on 28 levels of Ti to Cu, nearly all in tetrahedral semiconductors, whose depths were 0.18 eV from measured ones on average (21% of the mean depth), though both in gaps of over 3.5 eV were 0.8 eV too high. Formation energies were checked only for 8 interstitial 3d metals in Si, and were 0.43 eV (16%) from measured ones on average, and mostly too low.", "formation_energies": "They are VASP's, all lowered by 0.17 eV, which is our DFT code's difference from it on single points at a charge of +1, each with its own elements. That is because VASP's PAW files here are lighter."}, "values": {"host_band_gap_in_HSE06_eV": 5.51, "stable_charges": [1, 0, -1], "transition_levels": [{"charges": "+1/0", "above_valence_band_eV": 3.27, "below_conduction_band_eV": 2.25}, {"charges": "0/-1", "above_valence_band_eV": 4.37, "below_conduction_band_eV": 1.14}], "formation_energy_with_fermi_level_at_valence_band_top_eV": {"+1": 1.49, "0": 4.76, "-1": 9.13, "-2": 14.88}, "formation_energy_with_fermi_level_in_mid_gap_eV": 4.25, "growth_for_these_energies": {"favours_the_defect": "most", "chemical_potentials_from_elements_at_0_K_eV": {"Ti": -1.98, "B": -0.72}, "in_equilibrium_with": ["solid TiN from the Materials Project"]}, "unpaired_electrons": {"+1": 0, "0": 1, "-1": 2}}, "bader_charges": {"method": "Bader's partition of r²SCAN+rVV10's density in our DFT code, on VASP's structures and spins, in units of e. They are usually much smaller than formal charges.", "by_the_cell's_charge": {"+1": {"guest": 2.02, "atom_that_it_replaces": 2.31, "nearest_neighbours": [{"element": "N", "count": 3, "mean_charge": -1.99, "in_the_perfect_crystal": -2.31}]}, "0": {"guest": 1.79, "atom_that_it_replaces": 2.31, "nearest_neighbours": [{"element": "N", "count": 4, "mean_charge": -2.15, "in_the_perfect_crystal": -2.31}]}, "−1": {"guest": 1.64, "atom_that_it_replaces": 2.31, "nearest_neighbours": [{"element": "N", "count": 4, "mean_charge": -2.21, "in_the_perfect_crystal": -2.31}]}}}, "second_code": {"method": "Our DFT code repeated the stable states in r²SCAN+rVV10 as single points on VASP's structures and spins, with its own PAW files and its own energies of the elements. It then searched each for a lower electronic state, with the spin free and the atoms held. The structures, the band edges, any change in a larger supercell and any hydrogen-like estimate are taken from the first calculation, so those aren't checked.", "levels_above_valence_band": {"(+1/0)": {"VASP_eV": 3.27, "dft_eV": 3.28, "difference_as_percent_of_the_gap": 0.2}, "(0/−1)": {"VASP_eV": 4.37, "dft_eV": 4.36, "difference_as_percent_of_the_gap": -0.2}}, "formation_energy_from_the_elements_in_mid_gap": {"VASP_eV": 3.16, "dft_eV": 2.99, "difference_as_percent": -5.3}, "search_by_charge": {"+1": "It found no state more than 0.05 eV lower.", "0": "It found no state more than 0.05 eV lower.", "−1": "It found no state more than 0.05 eV lower."}}, "g0w0": {"method": "Our DFT code ran G₀W₀ from r²SCAN, without spin–orbit coupling, on the host's own cell, with a k-mesh of 6×6×2, and on the defect's closed shells, with the supercell's 96 sites and one k-point. A closed shell's quasiparticle gives the level with the atoms held, and our own code corrects that for the cell's size, taking its charge as a point. VASP's energy of the relaxation that follows is added where an electron leaves, and subtracted where one arrives. A level that takes several electrons at once is the mean of its steps. These levels weren't converged in the cell's size or checked against measurements, and a d or f level can depend strongly on the functional from which G₀W₀ starts.", "host's_gap_eV": 6.34, "levels": {"(+1/0)": {"r²SCAN+rVV10's_level_as_percent_of_HSE06's_gap": 59, "G₀W₀'s_level_above_its_valence_band_eV": 3.51, "as_percent_of_its_gap": 55, "steps": [{"from_charge": 1, "to_charge": 0, "G₀W₀'s_level_with_the_atoms_held_eV": 4.0, "r²SCAN+rVV10's_relaxation_energy_eV": 0.52, "change_in_a_larger_supercell_eV": 0.03}]}}}}, "HSE06": {"method": {"name": "HSE06 supercell at one k-point, with the atoms relaxed from where r²SCAN+rVV10 left them after a search in PBEsol, and also from where the other hybrid did, and corrected for its size, with r²SCAN+rVV10's changes of energy in a larger supercell of 200 atoms", "program": "Our DFT code, after the semilocal runs in VASP 6.6.1, with our own scripts for the search, the relaxations and the size correction", "known_error": "As it's run here, against 45 measured levels of 3d metals on a site (19 in Si or Ge), this method was 0.18 eV off on average, or 16% of the gap (101% at worst), where guessing mid-gap is 24% off. Any that it didn't find in the gap (7) count as at its edge. That missed our pass mark, since it often mistook the change from one guest to another. As it's run here, 30 levels of 3d metals were 0.18 eV from measured ones on average, or 21% of their mean depth. Any that it didn't find in the gap (5) count as at its edge. The tests of the method as it's run here weren't blind: the calculation, and our rules for which values count, were refined after results on those cases had been seen, though nothing was fitted to them."}, "values": {"host_band_gap_eV": 5.51, "stable_charges": [1, 0, -1], "transition_levels": [{"charges": "+1/0", "above_valence_band_eV": 3.11, "below_conduction_band_eV": 2.41}, {"charges": "0/-1", "above_valence_band_eV": 4.52, "below_conduction_band_eV": 0.99}], "capture_of_a_carrier": {"charge_before": 0, "captures": "hole", "zero_phonon_line_eV": 3.11, "relaxation_energy_eV": 0.57, "mean_phonon_energy_meV": 118, "huang_rhys_factor": 4.8, "classical_barrier_to_nonradiative_capture_eV": 2.85, "emission_peak_if_radiative_eV": 2.54, "emission_width_at_300_K_eV": 0.62}}}, "DD-RSH-CAM": {"method": {"name": "DD-RSH-CAM supercell at one k-point, with the atoms relaxed from where r²SCAN+rVV10 left them after a search in PBEsol, and also from where the other hybrid did, and corrected for its size, with r²SCAN+rVV10's changes of energy in a larger supercell of 200 atoms", "program": "Our DFT code, after the semilocal runs in VASP 6.6.1, with our own scripts for the search, the relaxations and the size correction", "known_error": "As it's run here, against 42 measured levels of 3d metals on a site (19 in Si or Ge), this method was 0.23 eV off on average, or 19% of the gap (89% at worst), where guessing mid-gap is 24% off. Any that it didn't find in the gap (7) count as at its edge. That missed our pass mark, since it often mistook the change from one guest to another. It gave no value for 3 more. As it's run here, 27 levels of 3d metals were 0.44 eV from measured ones on average, or 51% of their mean depth. We count that as a miss. Any that it didn't find in the gap (7) count as at its edge. It gave no value for 3 more, which may be the harder ones. The tests of the method as it's run here weren't blind: the calculation, and our rules for which values count, were refined after results on those cases had been seen, though nothing was fitted to them."}, "values": {"host_band_gap_eV": 6.73, "stable_charges": [1, 0, -1, -2], "transition_levels": [{"charges": "+1/0", "above_valence_band_eV": 3.58, "below_conduction_band_eV": 3.15}, {"charges": "0/-1", "above_valence_band_eV": 5.41, "below_conduction_band_eV": 1.32}, {"charges": "-1/-2", "above_valence_band_eV": 6.49, "below_conduction_band_eV": 0.24}], "capture_of_a_carrier": {"charge_before": 0, "captures": "hole", "zero_phonon_line_eV": 3.58, "relaxation_energy_eV": 0.64, "mean_phonon_energy_meV": 123, "huang_rhys_factor": 5.2, "classical_barrier_to_nonradiative_capture_eV": 3.4, "emission_peak_if_radiative_eV": 2.95, "emission_width_at_300_K_eV": 0.67}}}}, "formation_energy_from_the_elements_in_mid_gap": {"about": "The guest comes from its element at 0 K, and any atom that it replaces returns to its own, so no compound limits their chemical potentials. The Fermi level is in the middle of HSE06's gap, and each method has its own lowest charge there. The elements have r²SCAN's structures and magnetic orders in each method, but for weak moments and moves worth under 0.05 eV, and any change that r²SCAN found in a larger supercell is added in each. Unless it's noted otherwise, the r²SCAN and rev-vdW-DF2 values are VASP's, shifted by our DFT code's difference from it on single points in r²SCAN. The HSE06 value comes from the same code and supercells as its levels, with no dispersion forces. The rev-vdW-DF2 value comes from single points in VASP on r²SCAN's structures and spins, at each charge within 0.5 eV of the lowest in r²SCAN. HSE06's and rev-vdW-DF2's formation energies haven't been checked against measurements. HSE06's value rests on elemental Ti, and a hybrid is poorly suited to a metal with partly filled d bands.", "r²SCAN+rVV10": {"program": "VASP, shifted towards our DFT code", "charge": 1, "energy_eV": 2.99}, "HSE06": {"program": "our DFT code", "charge": 1, "energy_eV": 3.07, "by_charge_with_fermi_level_at_valence_band_top_eV": {"+1": 0.32, "0": 3.42, "−1": 7.95}}, "rev-vdW-DF2": {"program": "VASP, shifted towards our DFT code", "charge": 1, "energy_eV": 3.19}, "agreement": {"on_the_sign": "they agree", "spread_eV": 0.2, "spread_as_percent_of_the_mean_size": 6}}, "explaining_quantities": {"about": "These are for the first supercell, and the charges that came out stable, except those whose energy is only an estimate. Each functional relaxes from the last one's structure, and stops once it's predicted to gain under 8 meV more (16 in r²SCAN, after its first step), so distances may be a few hundredths of an Å off its own minimum, or still the last one's. One k-point can split bonds that should be equal, by as much as 6% for a soft centre in a narrow gap, and so a splitting of that size doesn't show a real distortion. A guest's move off its site may be false too. Orbitals are Kohn–Sham ones at the supercell's one k-point, which misses the band edges, and count from that functional's own valence-band top with no correction for the cell's charge, so they aren't transition levels. The nearest atoms needn't all be bonded.", "host_band_edges_on_r²SCAN+rVV10's_structure_with_the_mean_potentials_aligned": {"r²SCAN+rVV10": {"valence_band_top_eV": 0.0, "conduction_band_bottom_eV": 4.76}, "HSE06": {"valence_band_top_eV": -0.55, "conduction_band_bottom_eV": 4.96}}, "host_static_permittivity_in_r²SCAN_principal_values": [3.2, 6.3, 6.3], "r²SCAN+rVV10": {"moments_and_shares": "within VASP's atomic spheres", "nearest_atoms_of_the_replaced_atom_Å": {"N": [1.44, 1.44, 1.44]}, "by_charge": {"+1": {"nearest_atoms_Å": {"N": [1.82, 1.83, 1.83, 2.24]}, "guest_off_its_site_Å": 0.99, "largest_move_of_a_host_atom_Å": 0.17, "the_cell's_moment_μB": 0, "highest_filled_orbital": {"eV": -0.13, "percent_on_the_guest": 1}, "lowest_empty_orbital": {"eV": 3.01, "percent_on_the_guest": 83}}, "0": {"nearest_atoms_Å": {"N": [1.9, 1.9, 1.92, 2.24]}, "guest_off_its_site_Å": 1.19, "largest_move_of_a_host_atom_Å": 0.22, "the_cell's_moment_μB": 1, "moment_on_the_guest_μB": 0.74, "highest_filled_orbital": {"eV": 3.04, "percent_on_the_guest": 78}, "lowest_empty_orbital": {"eV": 3.69, "percent_on_the_guest": 74}}, "-1": {"nearest_atoms_Å": {"N": [1.93, 1.93, 1.94, 2.24]}, "guest_off_its_site_Å": 1.3, "largest_move_of_a_host_atom_Å": 0.27, "the_cell's_moment_μB": 2, "moment_on_the_guest_μB": 1.08, "highest_filled_orbital": {"eV": 3.31, "percent_on_the_guest": 66}, "lowest_empty_orbital": {"eV": 4.75, "percent_on_the_guest": 39}}}}, "HSE06": {"moments_and_shares": "Hirshfeld's and Voronoi's, in our DFT code", "nearest_atoms_of_the_replaced_atom_Å": {"N": [1.44, 1.44, 1.44]}, "by_charge": {"+1": {"nearest_atoms_Å": {"N": [1.8, 1.8, 1.81, 2.22]}, "guest_off_its_site_Å": 0.96, "largest_move_of_a_host_atom_Å": 0.17, "the_cell's_moment_μB": 0, "highest_filled_orbital": {"eV": -0.14, "percent_on_the_guest": 1}, "lowest_empty_orbital": {"eV": 4.15, "percent_on_the_guest": 62}}, "0": {"nearest_atoms_Å": {"N": [1.88, 1.89, 1.9, 2.24]}, "guest_off_its_site_Å": 1.13, "largest_move_of_a_host_atom_Å": 0.2, "the_cell's_moment_μB": 1, "moment_on_the_guest_μB": 0.78, "highest_filled_orbital": {"eV": 2.8, "percent_on_the_guest": 66}, "lowest_empty_orbital": {"eV": 4.9, "percent_on_the_guest": 39}}, "-1": {"nearest_atoms_Å": {"N": [1.93, 1.93, 1.93, 2.2]}, "guest_off_its_site_Å": 1.26, "largest_move_of_a_host_atom_Å": 0.24, "the_cell's_moment_μB": 2, "moment_on_the_guest_μB": 1.14, "highest_filled_orbital": {"eV": 3.48, "percent_on_the_guest": 48}, "lowest_empty_orbital": {"eV": 5.57, "percent_on_the_guest": 15}}}}, "DD-RSH-CAM": {"moments_and_shares": "Hirshfeld's and Voronoi's, in our DFT code", "nearest_atoms_of_the_replaced_atom_Å": {"N": [1.44, 1.44, 1.44]}, "by_charge": {"+1": {"nearest_atoms_Å": {"N": [1.79, 1.8, 1.8, 2.2]}, "guest_off_its_site_Å": 0.94, "largest_move_of_a_host_atom_Å": 0.18, "the_cell's_moment_μB": 0, "highest_filled_orbital": {"eV": -0.14, "percent_on_the_guest": 0}, "lowest_empty_orbital": {"eV": 5.6, "percent_on_the_guest": 54}}, "0": {"nearest_atoms_Å": {"N": [1.88, 1.88, 1.89, 2.25]}, "guest_off_its_site_Å": 1.07, "largest_move_of_a_host_atom_Å": 0.18, "the_cell's_moment_μB": 1, "moment_on_the_guest_μB": 0.83, "highest_filled_orbital": {"eV": 2.18, "percent_on_the_guest": 66}, "lowest_empty_orbital": {"eV": 6.31, "percent_on_the_guest": 29}}, "-1": {"nearest_atoms_Å": {"N": [1.94, 1.95, 1.95, 2.23]}, "guest_off_its_site_Å": 1.22, "largest_move_of_a_host_atom_Å": 0.21, "the_cell's_moment_μB": 2, "moment_on_the_guest_μB": 1.28, "highest_filled_orbital": {"eV": 3.56, "percent_on_the_guest": 53}, "lowest_empty_orbital": {"eV": 6.84, "percent_on_the_guest": 10}}, "-2": {"nearest_atoms_Å": {"N": [1.95, 1.95, 1.97, 2.28], "B": [2.22]}, "guest_off_its_site_Å": 1.1, "largest_move_of_a_host_atom_Å": 0.45, "the_cell's_moment_μB": 1, "moment_on_the_guest_μB": 0.85, "highest_filled_orbital": {"eV": 4.28, "percent_on_the_guest": 22}, "lowest_empty_orbital": {"eV": 7.0, "percent_on_the_guest": 6}}}}}, "structure": {"host": {"relaxed_in": "r²SCAN+rVV10", "relaxed_by": "our DFT code", "cell": {"a": 2.501, "c": 6.529}, "sites": [["B", "2c", "1/3", "2/3", 0.25], ["N", "2d", "1/3", "2/3", 0.75]], "starting_structure": "a measured one from the Crystallography Open Database"}, "defect_in_r²SCAN+rVV10": {"supercell_vectors_Å": [[3.751, -6.497, 6.529], [-7.502, 0.0, 6.529], [-5.001, -8.662, 0.0]], "the_16_nearest_atoms_from_the_guest_by_charge_Å": {"+1": [["N", -1.36, -0.8, -0.9], ["N", 1.38, -0.81, -0.89], ["N", 0.0, 1.56, -0.96], ["N", 0.01, -0.02, 2.24], ["B", 1.28, 2.19, -1.04], ["B", -1.27, -2.22, -1.01], ["B", -2.56, -0.02, -1.01], ["B", -1.28, 2.2, -1.04], ["B", 2.57, -0.02, -1.0], ["B", 1.29, -2.23, -0.99], ["B", 0.01, 1.46, 2.38], ["B", -1.27, -0.75, 2.38], ["B", 1.29, -0.75, 2.37], ["N", -2.5, 1.43, -1.0], ["N", 2.51, 1.43, -1.01], ["N", 0.01, -2.91, -0.99]], "0": [["N", -0.02, 1.54, -1.11], ["N", 1.35, -0.86, -1.03], ["N", -1.37, -0.84, -1.04], ["N", -0.01, -0.05, 2.24], ["B", -1.28, -0.78, 2.19], ["B", 1.26, -0.79, 2.23], ["B", -0.01, 1.42, 2.29], ["B", 1.24, 2.15, -1.23], ["B", 2.52, -0.07, -1.18], ["B", -1.28, 2.16, -1.21], ["B", -2.54, -0.06, -1.18], ["B", 1.27, -2.26, -1.16], ["B", -1.29, -2.24, -1.18], ["N", 2.48, 1.39, -1.2], ["N", -2.52, 1.4, -1.17], ["N", -0.01, -2.95, -1.16]], "-1": [["N", -1.37, -0.8, -1.1], ["N", 1.37, -0.81, -1.1], ["N", -0.01, 1.56, -1.15], ["N", 0.0, -0.01, 2.24], ["B", 0.0, 1.44, 2.07], ["B", 1.26, -0.74, 2.08], ["B", -1.26, -0.74, 2.08], ["B", -1.25, 2.19, -1.28], ["B", 1.24, 2.18, -1.3], ["B", 2.53, -0.04, -1.26], ["B", -2.53, -0.03, -1.27], ["B", 1.28, -2.19, -1.26], ["B", -1.28, -2.18, -1.28], ["N", -2.51, 1.43, -1.25], ["N", 2.5, 1.43, -1.28], ["N", 0.0, -2.9, -1.26]]}}}, "notes": {"on all the methods": ["Charges from +1 to −3 were calculated, in a supercell of 96 atoms whose images lie 9.9 Å apart. There, at one mean-value k-point, away from Γ, VASP relaxed 49 defect structures with PBEsol, and then, with r²SCAN+rVV10, the best at each charge that the defect held. A relaxation stops, often at its first step in the second functional, once it is predicted to gain under 4 meV more in the first or 8 meV in the second (16 after its first step), and that gain is counted. One that runs out of steps may have up to 50 meV left. The size correction (after Kumagai and Oba) uses a static permittivity of 3.2 to 6.3 by axis. Of the structures in PBEsol, 24 began from random distortions, at charges of +1, 0, −1 and −2. Where PBEsol left other forms near the best there, the lowest few were relaxed in r²SCAN+rVV10 too. Last, three in PBEsol began from the best structure of a nearby charge. That stage, with its finds carried to nearby charges, lowered the first supercell's own state by 0.12 eV at −2.", "Only the nearest neighbours are listed, so longer bonds may be left out.", "Every value leaves out spin–orbit coupling, which in r²SCAN+rVV10 hardly changes the host's gap.", "The host was relaxed with its symmetry kept. On a coarser k-mesh that both codes took, VASP's gap with the supercell's PAW files differs from our DFT code's in HSE06 by −0.008 eV (−0.1%), and in DD-RSH-CAM by −0.008 eV (−0.1%).", "DD-RSH-CAM's share of exact exchange comes from the electronic permittivity in r²SCAN, and wasn't made self-consistent. Fitted to the screening in the random-phase approximation on r²SCAN's bands, its inverse range is 1.42 Å⁻¹.", "The search can still miss a lower structure. In 91 settled defects of a random sample, twelve further random starting structures at each charge that they held lowered the least energy at some Fermi level by over 0.1 eV in 11, in r²SCAN's first supercell. The median of those falls was 0.4 eV (17% of the gap), and the largest 1.9 eV. Counting unstable charges too, 27 of 424 states fell by over 0.1 eV. This record's values include no such further random structures.", "At a charge of −2, the stage with random starts replaced the search's earlier state, for a gain of under 0.5 eV. That earlier state didn't go on to any larger supercell or hybrid, where it could be the lower. ", "To scale any error here, 0.1 eV is 1.8% of this crystal's gap in HSE06. The tests and other runs of ours that the methods' notes cite mostly used earlier builds of the programs."], "on r²SCAN+rVV10": ["Aligned by the mean electrostatic potential, HSE06's valence-band top lies 0.55 eV below r²SCAN+rVV10's, and its conduction-band bottom 0.21 eV above r²SCAN+rVV10's, whose gap is 4.76 eV with the supercell's settings. Unless it is said below, a deep level stays put while those edges move, so its depth changes by that edge's shift.", "With r²SCAN+rVV10, VASP also relaxed the states that are stable or nearly so in a larger supercell, of 200 atoms whose images lie 12.5 Å apart, and corrected them likewise. That changed their energies by −0.03 eV at +1, 0.00 eV at 0, −0.04 eV at −1 and −0.09 eV at −2. The results include those changes, while the structures and the relaxation that follows a capture are the first cell's. Any other charge takes the change of the nearest one that was repeated. Counting from the valence-band top, the first cell alone gave (+1/0) at 3.24 eV; (0/−1) at 4.41 eV.", "At a charge of +1, it has 3 N at 1.83 Å, where B had 3 N at 1.44 Å, and lies 1.0 Å off the site. At a charge of 0, with one unpaired electron and 81% of the atoms' spin on one Ti, it has 4 N at 1.90 to 2.24 Å, where B had 3 N at 1.44 Å, and lies 1.2 Å off the site. At a charge of −1, with two unpaired electrons and 69% of the atoms' spin on one Ti, it has 4 N at 1.93 to 2.24 Å, where B had 3 N at 1.44 Å, and lies 1.3 Å off the site.", "Of that relaxation, 0.12 eV is the correction for the cell's size, mostly for the ions' polarisation beyond it. The motion and its forces are only those within the cell. That makes the band 0.59 eV wide at half its height in the cold, and 0.59 eV at 300 K. The two states' parabolas cross 3.3 eV up, which is the classical barrier to capture without light. Any error in HSE06's gap passes into these energies. Stiff modes rule the phonons' mean energy, so the Huang–Rhys factor is a lower bound. This isn't the light of a transition within Ti's own d or f shells, which wasn't calculated. In our tests of an earlier version of this method in GaN, emission peaks were 0.15 to 0.9 eV too low, or 4 to 26% of its gap.", "Each layer's mean position in its plane was held, since in a supercell one defect can make whole layers slide, as it couldn't in a large crystal. Where Ti has a partly filled d or f shell, its levels are less sure, since r²SCAN misplaces such a shell.", "With the Fermi level at the valence-band top, the formation energy is 21.68 eV at a charge of −3. By these runs that charge is never stable, and in a larger cell the defect may not keep it.", "N₂ is taken as no richer than at 1000 K and 1 bar, and all else is at 0 K.", "The supercell's shape and volume were held, and the strain around this Ti reaches its images, so the formation energies may be too high or too low.", "HSE06 often makes so wide a gap too narrow, by a few tenths of an eV or, in the widest, by over 2 eV, so levels may lie further from one edge or both than is given, and one just inside the true gap may be missed. The edges' error also passes into the formation energies of charged states, and of those with a shallow or localised carrier.", "The chemical potentials rest on energies at 0 K in r²SCAN+rVV10, by our DFT code, of the elements, the host and any competing phases, each relaxed within its symmetry and searched for lower magnetic states in small cells. Those phases were picked from lists of known and predicted crystals by earlier calculations and learned potentials' estimates, so one may have been missed. Unmeasured cells that seem to be only the host with a little of the guest weren't counted.", "The formation energy depends only on the difference between the two chemical potentials, and other pairs may give the same."], "on HSE06": ["Our DFT code then relaxed the perfect cell and seven of the defect's structures in HSE06, on the same lattice but without dispersion forces. The perfect cell's atoms hardly moved. The valence-band top is the perfect cell's highest level, moved by HSE06's step from its k-point to the true top, and the gap of 5.5 eV is HSE06's by our DFT code.", "At each structure's end our DFT code searched for a lower electronic state, with the net spin free. The atoms were held in that search, so it can miss a state that is lower only once they have moved. For the states that count it found none more than 0.03 eV lower.", "At a charge of −2 the defect was also relaxed from the structure and spin that it has in DD-RSH-CAM, which gave no clearly lower state that it holds tightly.", "With r²SCAN+rVV10, VASP also relaxed the states that are stable or nearly so in a larger supercell, of 200 atoms whose images lie 12.5 Å apart, and corrected them likewise. That changed their energies by −0.03 eV at +1, 0.00 eV at 0, −0.04 eV at −1 and −0.09 eV at −2. HSE06 wasn't run in that cell, and its energies at those charges are given the same changes. Any other charge takes the change of the nearest one that was repeated.", "As the Fermi level rises through the gap, the defect's charge goes from +1 to 0, then −1. (+1/0) lies 3.11 eV above the valence-band top and 2.41 eV below the conduction-band bottom. (0/−1) lies 4.52 eV above the valence-band top and 0.99 eV below the conduction-band bottom.", "At a charge of +1, it has 3 N at 1.80 Å, where B had 3 N at 1.44 Å, and lies 1.0 Å off the site. At a charge of 0, with one unpaired electron and 78% of the atoms' spin on one Ti, it has 4 N at 1.88 to 2.24 Å, where B had 3 N at 1.44 Å, and lies 1.1 Å off the site. At a charge of −1, with two unpaired electrons and 57% of the atoms' spin on one Ti, it has 4 N at 1.93 to 2.20 Å, where B had 3 N at 1.44 Å, and lies 1.3 Å off the site.", "The defect's own relaxation in HSE06 gained 0.03 eV at +1, 0.05 eV at 0, 0.02 eV at −1, 0.05 eV at −2 and 0.03 eV at −3.", "At a charge of 0 the defect can capture a hole from the valence-band top, which frees 3.11 eV. The atoms then move, by 1.6 amu^½ Å in mass-weighted distance, and give 0.57 eV to phonons, so the emission peaks at 2.54 eV. Of that relaxation, 0.13 eV is the correction for the cell's size, mostly for the ions' polarisation beyond it. The motion and its forces are only those within the cell. By the forces that set off that motion, the phonons' mean energy is 118 meV, and so the Huang–Rhys factor is 4.8. That makes the band 0.61 eV wide at half its height in the cold, and 0.62 eV at 300 K. The two states' parabolas cross 2.9 eV up, which is the classical barrier to capture without light. Any error in HSE06's gap passes into these energies. Stiff modes rule the phonons' mean energy, so the Huang–Rhys factor is a lower bound. This isn't the light of a transition within Ti's own d or f shells, which wasn't calculated. This hybrid's light, as it's calculated here, wasn't checked against measurement.", "Each layer's mean position in its plane was held, since in a supercell one defect can make whole layers slide, as it couldn't in a large crystal. Where Ti has a partly filled d or f shell, its levels are less sure, since its starting structures and spins come from semilocal functionals, and a hybrid too can misplace such a shell.", "HSE06 often makes so wide a gap too narrow, by a few tenths of an eV or, in the widest, by over 2 eV, so levels may lie further from one edge or both than is given, and one just inside the true gap may be missed."], "on DD-RSH-CAM": ["Our DFT code then relaxed the perfect cell and eight of the defect's structures in DD-RSH-CAM, on the same lattice but without dispersion forces. The perfect cell's atoms hardly moved. The valence-band top is the perfect cell's highest level, moved by DD-RSH-CAM's step from its k-point to the true top, and the gap of 6.7 eV is DD-RSH-CAM's by our DFT code. DD-RSH-CAM's share of exact exchange falls from 100% at short range to 26% at long range, which is the inverse of the crystal's electronic permittivity, and is half way between at 0.3 Å.", "At each structure's end our DFT code searched for a lower electronic state, with the net spin free. The atoms were held in that search, so it can miss a state that is lower only once they have moved. For the states that count it found none more than 0.03 eV lower.", "At a charge of −2 the defect was also relaxed from the structure and spin that it has in HSE06, which gave no clearly lower state that it holds tightly.", "With r²SCAN+rVV10, VASP also relaxed the states that are stable or nearly so in a larger supercell, of 200 atoms whose images lie 12.5 Å apart, and corrected them likewise. That changed their energies by −0.03 eV at +1, 0.00 eV at 0, −0.04 eV at −1 and −0.09 eV at −2. DD-RSH-CAM wasn't run in that cell, and its energies at those charges are given the same changes. Any other charge takes the change of the nearest one that was repeated.", "As the Fermi level rises through the gap, the defect's charge goes from +1 to 0, then −1, then −2. (+1/0) lies 3.58 eV above the valence-band top and 3.15 eV below the conduction-band bottom. (0/−1) lies 5.41 eV above the valence-band top and 1.32 eV below the conduction-band bottom. (−1/−2) lies 6.49 eV above the valence-band top and 0.24 eV below the conduction-band bottom.", "That puts (+1/0) 2.25 eV and (0/−1) 1.14 eV below HSE06's conduction-band bottom.", "At a charge of +1, it has 3 N at 1.80 Å, where B had 3 N at 1.44 Å, and lies 0.9 Å off the site. At a charge of 0, with one unpaired electron and 84% of the atoms' spin on one Ti, it has 4 N at 1.88 to 2.25 Å, where B had 3 N at 1.44 Å, and lies 1.1 Å off the site. At a charge of −1, with two unpaired electrons and 64% of the atoms' spin on one Ti, it has 4 N at 1.94 to 2.23 Å, where B had 3 N at 1.44 Å, and lies 1.2 Å off the site. At a charge of −2, with one unpaired electron and 75% of the atoms' spin on one Ti, it has 4 N at 1.95 to 2.28 Å and 1 B at 2.22 Å, where B had 3 N at 1.44 Å, and lies 1.1 Å off the site.", "The defect's own relaxation in DD-RSH-CAM gained 0.06 eV at +1, 0.11 eV at 0, 0.07 eV at −1, 0.17 eV at −2 and 0.08 eV at −3.", "At a charge of 0 the defect can capture a hole from the valence-band top, which frees 3.58 eV. The atoms then move, by 1.4 amu^½ Å in mass-weighted distance, and give 0.64 eV to phonons, so the emission peaks at 2.95 eV. Of that relaxation, 0.14 eV is the correction for the cell's size, mostly for the ions' polarisation beyond it. The motion and its forces are only those within the cell. By the forces that set off that motion, the phonons' mean energy is 123 meV, and so the Huang–Rhys factor is 5.2. That makes the band 0.66 eV wide at half its height in the cold, and 0.67 eV at 300 K. The two states' parabolas cross 3.4 eV up, which is the classical barrier to capture without light. Any error in DD-RSH-CAM's gap passes into these energies. Stiff modes rule the phonons' mean energy, so the Huang–Rhys factor is a lower bound. This isn't the light of a transition within Ti's own d or f shells, which wasn't calculated. This hybrid's light, as it's calculated here, wasn't checked against measurement.", "Each layer's mean position in its plane was held, since in a supercell one defect can make whole layers slide, as it couldn't in a large crystal. Where Ti has a partly filled d or f shell, its levels are less sure, since its starting structures and spins come from semilocal functionals, and a hybrid too can misplace such a shell. That near the conduction-band bottom, and at so high a charge, (−1/−2) may not lie in the gap at all, given the error of the correction for the cell's size."]}, "run_times": ["HSE06 single point, with a search for lower states, in our DFT code (96 atoms): 127 s on 8 vCPUs (AMD EPYC).", "HSE06 relaxation, with a search for lower states, in our DFT code, 2 runs (96 atoms): 59 to 464 s each on 8 vCPUs (AMD EPYC).", "HSE06 band edges of the host in our DFT code (4 atoms): 4 s on 16 vCPUs (AMD EPYC).", "HSE06 relaxation, with a search for lower states, in our DFT code, 6 runs (96 atoms): 13 to 37 s each on one H200.", "DD-RSH-CAM single point, with a search for lower states, in our DFT code (96 atoms): 214 s on 8 vCPUs (AMD EPYC).", "DD-RSH-CAM relaxation, with a search for lower states, in our DFT code, 2 runs (96 atoms): 92 to 765 s each on 8 vCPUs (AMD EPYC).", "DD-RSH-CAM band edges of the host in our DFT code (4 atoms): 5 s on 16 vCPUs (AMD EPYC).", "DD-RSH-CAM relaxation, with a search for lower states, in our DFT code, 7 runs (96 atoms): 22 to 113 s each on one H200.", "HSE06 single point, with a search for lower states, in our DFT code (96 atoms): 10 s on one H200.", "DD-RSH-CAM single point, with a search for lower states, in our DFT code (96 atoms): 12 s on one H200.", "HSE06 single point of a reference in our DFT code, 2 runs (2 to 12 atoms): 19 to 49 s each on 8 vCPUs (AMD EPYC, Intel Xeon).", "r²SCAN+rVV10 single point, with a search for lower states, in our DFT code, 4 runs (96 atoms): 36 to 63 s each on 8 vCPUs (AMD EPYC).", "r²SCAN+rVV10 single point of a reference in our DFT code, 2 runs (2 to 12 atoms): 7 s each on 8 vCPUs (AMD EPYC).", "G₀W₀ of the host in our DFT code (4 atoms): 4 s on 32 vCPUs (AMD EPYC).", "G₀W₀ of a doped supercell in our DFT code (96 atoms): 70 s on 16 vCPUs (Intel Xeon)."]}